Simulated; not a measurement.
{"material": "an amorphous solid of 70.5% SiO₂, 10.4% CaO, 13.2% Na₂O, 5.9% MgO by moles", "nominal_atomic_percent": {"Ca": 3.65, "Mg": 2.09, "Na": 9.31, "O": 60.1, "Si": 24.85}, "how_its_cells_were_made": "The learned potential PET-MAD-S 1.6 cooled 6 melts of about 100 atoms (starting temperature 3700 to 4100 K) at 81 to 90 K/ps, with its pressure corrected to DFT's, to 45% of their starting temperature, and then to 300 K in a few ps. VASP, in r²SCAN+rVV10 without spin, then relaxed each glass's atoms and volume at 0 K. Springs kept the hot anions from pairing. So fast a quench leaves more disorder than a real glass has, and the composition may really crystallise or unmix.", "cell": "Number 1 of 6. One cell's values scatter about the glass's.", "atoms_in_the_cell": {"Ca": 4, "Mg": 2, "Na": 10, "O": 61, "Si": 25}, "structure": {"method": "A learned potential's quench, last relaxed in r²SCAN+rVV10 by our DFT code.", "cubic_cell_side_angstrom": 11.428, "positions_angstrom": {"Ca": [[5.47, 4.71, 5.04], [8.09, 4.07, 10.93], [8.28, 1.01, 5.44], [0.02, 2.44, 4.16]], "Mg": [[0.79, 6.35, 10.7], [6.7, 1.87, 8.83]], "Na": [[1.77, 6.46, 2.23], [7.66, 3.95, 2.64], [11.39, 3.05, 0.04], [7.79, 7.71, 10.81], [4.23, 0.53, 3.27], [7.46, 10.56, 8.02], [10.35, 9.28, 3.01], [4.97, 3.79, 10.74], [7.44, 7.73, 7.9], [10.27, 5.19, 8.58]], "O": [[1.82, 0.04, 7.67], [4.38, 6.34, 10.02], [3.04, 9.0, 6.13], [6.39, 1.17, 6.99], [5.39, 11.19, 10.31], [1.69, 2.61, 8.53], [7.22, 7.15, 5.64], [8.12, 4.75, 7.03], [6.84, 7.55, 1.48], [2.0, 2.06, 5.97], [10.86, 7.13, 2.4], [3.95, 1.63, 7.69], [0.28, 5.22, 0.8], [6.36, 4.99, 0.6], [6.52, 8.98, 9.37], [10.18, 0.67, 10.55], [1.24, 4.72, 6.92], [8.17, 1.2, 2.25], [3.49, 4.48, 8.41], [4.58, 2.3, 5.24], [4.57, 6.98, 5.34], [9.45, 8.92, 8.15], [6.54, 2.0, 10.88], [10.09, 0.45, 3.93], [9.84, 3.07, 9.61], [1.97, 6.69, 5.32], [5.95, 5.64, 3.14], [11.18, 10.12, 6.58], [10.63, 2.2, 2.02], [7.82, 11.11, 11.29], [0.25, 9.9, 9.11], [6.44, 0.34, 4.08], [3.09, 4.32, 5.09], [4.43, 6.74, 1.19], [4.27, 11.23, 5.95], [2.24, 7.29, 0.0], [2.54, 2.13, 3.44], [9.81, 7.91, 5.76], [10.86, 7.33, 9.75], [8.52, 10.22, 6.07], [9.1, 5.14, 1.35], [9.66, 9.43, 10.74], [9.09, 5.52, 4.77], [10.03, 10.99, 1.42], [7.59, 10.01, 2.36], [5.84, 0.33, 1.47], [5.65, 9.06, 6.43], [1.05, 4.91, 9.52], [10.89, 0.9, 8.1], [7.31, 3.51, 4.85], [9.73, 3.0, 5.65], [7.97, 5.91, 9.32], [8.47, 7.88, 3.51], [5.93, 8.6, 3.78], [0.62, 4.63, 4.24], [4.31, 8.84, 10.86], [6.54, 3.74, 9.0], [8.38, 1.03, 8.63], [5.73, 5.82, 7.74], [3.34, 6.94, 7.65], [4.22, 9.96, 8.4]], "Si": [[5.15, 9.67, 9.75], [8.61, 4.12, 5.57], [7.01, 0.11, 2.64], [1.84, 4.23, 8.37], [3.17, 7.39, 6.11], [5.87, 7.98, 5.25], [4.92, 1.22, 6.43], [8.72, 7.07, 4.89], [10.49, 5.82, 1.63], [9.81, 0.9, 2.41], [7.13, 5.03, 8.3], [0.29, 10.96, 7.88], [9.79, 1.53, 9.18], [2.33, 1.56, 7.5], [6.41, 0.49, 11.36], [3.01, 2.68, 4.82], [7.19, 8.5, 2.74], [5.9, 6.13, 1.62], [3.79, 7.34, 11.23], [4.27, 5.9, 8.48], [9.73, 9.36, 6.56], [1.6, 5.08, 5.36], [9.42, 10.93, 11.35], [10.49, 8.82, 9.46], [4.25, 9.86, 6.8]]}}, "density": {"method": "The volume that VASP's r²SCAN+rVV10 gave after the learned potential's quench.", "known_error": "It was 4% from the measured density (root mean square) in 45 oxide glasses and dense films.", "g_per_cm3": 2.36}, "thermal_conductivity": {"method": "Calculated by the harmonic theory of Allen and Feldman, in r²SCAN+rVV10 without spin, by our plane-wave PAW DFT code. That relaxed the cell's atoms again at its volume, to 0.003 eV/Å, and found its force constants by perturbation theory, at 500 eV and Γ. They were interpolated to 4×4×4 wavevectors, with the long-ranged forces of the Born charges. A mode's diffusivity sums its couplings to the others by the heat flux, and we gave that sum's delta function a Gaussian's standard deviation of 1.3 meV, which is four spacings of the lower half of the modes. The modes have Bose–Einstein statistics, and the structure is frozen at every temperature. Anharmonicity, the long free paths of sound waves, any electrons' heat and a film's interfaces are left out.", "known_error": "It usually reads low, and it failed its check on films. For about 55 bulk oxide glasses at room temperature, it gave a median 0.8 of the measured value, and 0.65 to 1.1 for eight in ten. About a quarter of those were measured as diffusivities, which we multiplied by our own heat capacities. For 19 oxide and nitride films the median was 0.8 too, but that range was 0.5 to 1.6, and it predicted the changes between one laboratory's films no better than assuming none. In–Zn and In–Ga–Zn oxides read 0.45 to 0.75, and no oxide of Hf or Zr could be checked. Other temperatures are nearly unchecked, and the cold values can be much lower still, as Si₃N₄'s was at 100 K.", "at_300_k_w_per_m_k": 0.685, "along_x_y_and_z_at_300_k_w_per_m_k": [0.557, 0.81, 0.688], "by_temperature_w_per_m_k": {"100 K": 0.38, "150 K": 0.506, "200 K": 0.587, "250 K": 0.644, "300 K": 0.685, "400 K": 0.742, "500 K": 0.778, "600 K": 0.802}}, "dielectric_response": {"method": "Perturbation theory in r²SCAN+rVV10 by our DFT code, on a shifted 2×2×2 mesh, with the ions' part from the harmonic modes at Γ. One soft mode can dominate that part in a cell.", "known_error": "These weren't themselves checked against measurements. In 356 oxide cells both constants were a median 2% above those of a method in VASP, whose static constant erred by about 25% against measured oxides. That one was 1.6 to 1.8 times too high for five of nine films with much La or Zr, and only 0.4 to 0.6 of the four highest measured constants, those of Nb₂O₅, SrTa₂O₆, LaLuO₃ and a bismuth borate.", "electronic_dielectric_constant": 2.25, "static_dielectric_constant": 5.56, "mean_born_charges_e": {"Ca": 2.28, "Mg": 1.9, "Na": 1.07, "O": -1.6, "Si": 2.96}}, "run_times": ["r²SCAN+rVV10 relaxation, perturbation theory with a field and Allen–Feldman sums in our DFT code (102 atoms): 513 s on 16 vCPUs (AMD EPYC)."]}